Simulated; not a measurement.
{"formula": "PbTiO3", "space_group": "P4mm", "property": "a dopant's or impurity's charge states, levels and formation energy", "of": {"defect": "Er on Ti's site"}, "series": ["Guests on Ti's site in PbTiO3 (P4mm)", "Er on Ti's site in different crystals"], "results": {"r²SCAN": {"method": {"name": "r²SCAN supercell at one k-point, searched from several starting structures in PBEsol, corrected for its size, and set against HSE06's band edges, with the energies of the states that are stable or nearly so from a larger supercell of 115 atoms, with the 4f electrons of Er held in the core, as many as Er³⁺ has", "program": "VASP 6.6.1 for the supercells and the alignment of the band edges, and our DFT code for the host's permittivities, gap in HSE06 and competing phases, with our own scripts for the search, the relaxations and the size correction", "known_error": "As it's run here, 23 levels of single acceptors were 0.20 eV from measured ones on average, or 48% of their mean depth, and mostly too deep. It gave no value for 1 more, which may be the harder ones. The tests of the method as it's run here weren't blind: the calculation, and our rules for which values count, were refined after results on those cases had been seen, though nothing was fitted to them. With earlier builds and no larger supercell, a blind test missed our pass mark on 15 acceptors, whose depths were 0.20 eV from measured ones on average (75% of the mean depth), and mostly too large. Any level at which the 4f shell of Er gains or loses an electron is missing, and so is any charge that needs one. Formation energies were checked only for 8 interstitial 3d metals in Si, and were 0.43 eV (16%) from measured ones on average, and mostly too low.", "formation_energies": "They are VASP's, all raised by 0.48 eV, which is our DFT code's difference from it on single points at a charge of −1, each with its own elements. That is because VASP's PAW files here are lighter. The codes' difference can change with the guest's valence and bonds, so at another charge most of that shift may not apply."}, "values": {"host_band_gap_in_HSE06_eV": 3.06, "stable_charges": [-1], "further_charges_may_be_stable": true, "transition_levels": [], "formation_energy_with_fermi_level_at_valence_band_top_eV": {"-1": 1.94}, "formation_energy_with_fermi_level_in_mid_gap_eV": 0.41, "growth_for_these_energies": {"favours_the_defect": "most", "chemical_potentials_from_elements_at_0_K_eV": {"Er": -8.08, "Ti": -8.05}, "in_equilibrium_with": ["O₂ gas at 1000 K and 1 bar", "solid PbO from the Materials Project", "solid Er₂TiO₅ from the Materials Project"]}}, "bader_charges": {"method": "Bader's partition of r²SCAN's density in our DFT code, on VASP's structures and spins, in units of e. They are usually much smaller than formal charges.", "by_the_cell's_charge": {"+1": {"guest": 2.18, "atom_that_it_replaces": 2.28, "nearest_neighbours": [{"element": "O", "count": 5, "mean_charge": -1.25, "in_the_perfect_crystal": -1.25}]}, "−1": {"guest": 2.14, "atom_that_it_replaces": 2.28, "nearest_neighbours": [{"element": "O", "count": 5, "mean_charge": -1.3, "in_the_perfect_crystal": -1.25}]}}}, "second_code": {"method": "Our DFT code repeated the stable states in r²SCAN as single points on VASP's structures and spins, with its own PAW files and its own energies of the elements. It then searched each for a lower electronic state, with the spin free and the atoms held. The structures, the band edges, any change in a larger supercell and any hydrogen-like estimate are taken from the first calculation, so those aren't checked.", "formation_energy_from_the_elements_in_mid_gap": {"VASP_eV": -0.1, "dft_eV": 0.38}, "search_by_charge": {"+1": "It found no state more than 0.05 eV lower.", "−1": "It found no state more than 0.05 eV lower."}}}, "HSE06": {"method": {"name": "HSE06 supercell at one k-point, with the atoms relaxed from where r²SCAN left them after a search in PBEsol, and corrected for its size, with r²SCAN's changes of energy in a larger supercell of 115 atoms, with the 4f electrons of Er held in the core, as many as Er³⁺ has", "program": "Our DFT code, after the semilocal runs in VASP 6.6.1, with our own scripts for the search, the relaxations and the size correction", "known_error": "As it's run here, 22 levels of single acceptors were 0.12 eV from measured ones on average, or 29% of their mean depth. It gave no value for 2 more, which may be the harder ones. The tests of the method as it's run here weren't blind: the calculation, and our rules for which values count, were refined after results on those cases had been seen, though nothing was fitted to them. Any level at which the 4f shell of Er gains or loses an electron is missing, and so is any charge that needs one."}, "values": {"host_band_gap_eV": 3.12, "stable_charges": null, "transition_levels": [{"charges": "+1/-1", "above_valence_band_eV": null, "below_conduction_band_eV": null}]}}, "DD-RSH-CAM": {"method": {"name": "DD-RSH-CAM supercell at one k-point, with the atoms relaxed from where r²SCAN left them after a search in PBEsol, and corrected for its size, with r²SCAN's changes of energy in a larger supercell of 115 atoms, with the 4f electrons of Er held in the core, as many as Er³⁺ has", "program": "Our DFT code, after the semilocal runs in VASP 6.6.1, with our own scripts for the search, the relaxations and the size correction", "known_error": "As it's run here, 20 levels of single acceptors were 0.53 eV from measured ones on average, or 122% of their mean depth, and mostly too deep. We count that as a miss. It gave no value for 4 more, which may be the harder ones. The tests of the method as it's run here weren't blind: the calculation, and our rules for which values count, were refined after results on those cases had been seen, though nothing was fitted to them. Any level at which the 4f shell of Er gains or loses an electron is missing, and so is any charge that needs one."}, "values": {"host_band_gap_eV": 3.86, "stable_charges": null, "transition_levels": [{"charges": "+1/0", "above_valence_band_eV": null, "below_conduction_band_eV": null}, {"charges": "0/-1", "above_valence_band_eV": 0.48, "below_conduction_band_eV": 3.38}]}}}, "agreement": "This defect has no settled list of stable charges in HSE06 or DD-RSH-CAM, so the functionals aren't compared on those, or on whether it has donor or acceptor levels. No level has a value in two of them. Levels that aren't settled in HSE06 and DD-RSH-CAM are left out of this comparison, and may differ more. These results aren't independent: the hybrids start from r²SCAN's structures and spins, or from each other's, and try no other charge, and r²SCAN takes HSE06's band edges.", "formation_energy_from_the_elements_in_mid_gap": {"about": "The guest comes from its element at 0 K, and any atom that it replaces returns to its own, so no compound limits their chemical potentials. The Fermi level is in the middle of HSE06's gap, and each method has its own lowest charge there. The elements have r²SCAN's structures and magnetic orders in each method, but for weak moments and moves worth under 0.05 eV, and any change that r²SCAN found in a larger supercell is added in each. Unless it's noted otherwise, the r²SCAN and rev-vdW-DF2 values are VASP's, shifted by our DFT code's difference from it on single points in r²SCAN. The HSE06 value comes from the same code and supercells as its levels, with no dispersion forces. The rev-vdW-DF2 value comes from single points in VASP on r²SCAN's structures and spins, at each charge within 0.5 eV of the lowest in r²SCAN. HSE06's and rev-vdW-DF2's formation energies haven't been checked against measurements. HSE06's value rests on elemental Ti, and a hybrid is poorly suited to a metal with partly filled d bands. The shift of VASP's values is 0.48 eV upwards. The 4f electrons of Er are held in the core, in the metal too, which may move all these values alike by some tenths of an eV.", "r²SCAN": {"program": "VASP, shifted towards our DFT code", "charge": -1, "energy_eV": 0.38}, "HSE06": {"program": "our DFT code", "charge": -1, "energy_eV": 0.53, "by_charge_with_fermi_level_at_valence_band_top_eV": {"−1": 2.09}}, "rev-vdW-DF2": {"program": "VASP, shifted towards our DFT code", "charge": -1, "energy_eV": 0.43}, "agreement": {"on_the_sign": "they agree", "spread_eV": 0.15, "spread_as_percent_of_the_mean_size": 34}}, "explaining_quantities": {"about": "These are for the first supercell, and the charges that came out stable, except those whose energy is only an estimate. Each functional relaxes from the last one's structure, and stops once it's predicted to gain under 8 meV more (16 in r²SCAN, after its first step), so distances may be a few hundredths of an Å off its own minimum, or still the last one's. One k-point can split bonds that should be equal, by as much as 6% for a soft centre in a narrow gap, and so a splitting of that size doesn't show a real distortion. A guest's move off its site may be false too. Orbitals are Kohn–Sham ones at the supercell's one k-point, which misses the band edges, and count from that functional's own valence-band top with no correction for the cell's charge, so they aren't transition levels. The nearest atoms needn't all be bonded.", "host_band_edges_on_r²SCAN's_structure_with_the_mean_potentials_aligned": {"r²SCAN": {"valence_band_top_eV": 0.0, "conduction_band_bottom_eV": 2.14}, "HSE06": {"valence_band_top_eV": -0.37, "conduction_band_bottom_eV": 2.69}}, "host_static_permittivity_in_r²SCAN_principal_values": [16.8, 52.2, 52.2], "r²SCAN": {"moments_and_shares": "within VASP's atomic spheres", "nearest_atoms_of_the_replaced_atom_Å": {"O": [1.76, 1.97, 1.97, 1.97, 1.97]}, "by_charge": {"+1": {"is_settled": false, "nearest_atoms_Å": {"O": [2.14, 2.15, 2.15, 2.16, 2.18]}, "guest_off_its_site_Å": 0.05, "largest_move_of_a_host_atom_Å": 0.69, "the_cell's_moment_μB": 0, "highest_filled_orbital": {"eV": -0.62, "percent_on_the_guest": 0}, "lowest_empty_orbital": {"eV": 0.76, "percent_on_the_guest": 2}}, "-1": {"no_atom_moved_in_this_functional": true, "nearest_atoms_Å": {"O": [2.09, 2.15, 2.15, 2.16, 2.16]}, "guest_off_its_site_Å": 0.06, "largest_move_of_a_host_atom_Å": 0.4, "the_cell's_moment_μB": 0, "highest_filled_orbital": {"eV": -0.5, "percent_on_the_guest": 0}, "lowest_empty_orbital": {"eV": 2.23, "percent_on_the_guest": 1}}}}, "HSE06": {"moments_and_shares": "Hirshfeld's and Voronoi's, in our DFT code", "nearest_atoms_of_the_replaced_atom_Å": {"O": [1.72, 1.98, 1.98, 1.98, 1.98]}, "by_charge": {"+1": {"is_settled": false, "nearest_atoms_Å": {"O": [2.14, 2.16, 2.17, 2.18, 2.21]}, "guest_off_its_site_Å": 0.06, "largest_move_of_a_host_atom_Å": 0.8, "the_cell's_moment_μB": 0, "highest_filled_orbital": {"eV": -0.66, "percent_on_the_guest": 0}, "lowest_empty_orbital": {"eV": 1.73, "percent_on_the_guest": 1}}, "-1": {"is_settled": false, "nearest_atoms_Å": {"O": [2.09, 2.18, 2.18, 2.18, 2.18]}, "guest_off_its_site_Å": 0.08, "largest_move_of_a_host_atom_Å": 0.46, "the_cell's_moment_μB": 0, "highest_filled_orbital": {"eV": -0.53, "percent_on_the_guest": 0}, "lowest_empty_orbital": {"eV": 3.23, "percent_on_the_guest": 0}}}}, "DD-RSH-CAM": {"moments_and_shares": "Hirshfeld's and Voronoi's, in our DFT code", "nearest_atoms_of_the_replaced_atom_Å": {"O": [1.71, 1.98, 1.98, 1.98, 1.98]}, "by_charge": {"+1": {"is_settled": false, "nearest_atoms_Å": {"O": [2.15, 2.16, 2.18, 2.19, 2.22]}, "guest_off_its_site_Å": 0.06, "largest_move_of_a_host_atom_Å": 0.83, "the_cell's_moment_μB": 0, "highest_filled_orbital": {"eV": -0.65, "percent_on_the_guest": 0}, "lowest_empty_orbital": {"eV": 2.35, "percent_on_the_guest": 2}}, "0": {"is_settled": false, "nearest_atoms_Å": {"O": [2.16, 2.16, 2.17, 2.17, 2.18]}, "guest_off_its_site_Å": 0.01, "largest_move_of_a_host_atom_Å": 0.51, "the_cell's_moment_μB": 1, "moment_on_the_guest_μB": -0.01, "highest_filled_orbital": {"eV": -0.53, "percent_on_the_guest": 0}, "lowest_empty_orbital": {"eV": 1.35, "percent_on_the_guest": 2}}, "-1": {"is_settled": false, "nearest_atoms_Å": {"O": [2.1, 2.19, 2.19, 2.19, 2.19]}, "guest_off_its_site_Å": 0.1, "largest_move_of_a_host_atom_Å": 0.48, "the_cell's_moment_μB": 0, "highest_filled_orbital": {"eV": -0.52, "percent_on_the_guest": 0}, "lowest_empty_orbital": {"eV": 3.97, "percent_on_the_guest": 1}}}}}, "structure": {"host": {"relaxed_in": "r²SCAN", "relaxed_by": "our DFT code", "cell": {"a": 3.842, "c": 4.483}, "sites": [["Pb", "1a", 0, 0, 0], ["Ti", "1b", 0.5, 0.5, 0.4515], ["O", "1b", 0.5, 0.5, 0.8398], ["O", "2c", 0.5, 0, 0.3487]], "starting_structure": "a measured one from the Crystallography Open Database"}, "defect_in_r²SCAN": {"supercell_vectors_Å": [[7.685, -3.842, 4.483], [3.842, 7.685, -4.483], [-3.842, 7.685, 4.483]], "the_16_nearest_atoms_from_the_guest_by_charge_Å": {"+1, not settled": [["O", -0.01, -2.01, -0.74], ["O", 0.41, -0.41, 2.07], ["O", 2.04, 0.04, -0.69], ["O", 0.03, 2.09, -0.54], ["O", -2.12, 0.05, -0.53], ["O", 0.02, 0.13, -2.68], ["Pb", 1.87, 1.97, -2.07], ["Pb", -2.02, -1.93, -2.04], ["Pb", 1.95, -1.87, -2.19], ["Pb", -2.01, 1.98, -2.05], ["Pb", -1.89, -1.93, 2.49], ["Pb", -1.95, 1.97, 2.47], ["Pb", 1.89, 1.93, 2.58], ["Ti", 0.03, -3.76, -0.09], ["Ti", 3.79, -0.02, 0.01], ["Pb", 1.85, -1.91, 2.72]], "-1": [["O", 0.01, 0.01, 2.09], ["O", -2.07, 0.0, -0.61], ["O", 2.07, 0.0, -0.6], ["O", 0.0, -2.07, -0.62], ["O", 0.0, 2.07, -0.6], ["O", 0.01, 0.01, -2.75], ["Pb", 1.94, -1.95, -2.11], ["Pb", 1.95, 1.95, -2.11], ["Pb", -1.95, 1.95, -2.11], ["Pb", -1.96, -1.95, -2.13], ["Pb", -1.89, 1.89, 2.41], ["Pb", -1.89, -1.89, 2.41], ["Pb", 1.89, -1.89, 2.41], ["Pb", 1.91, 1.9, 2.44], ["Ti", 0.0, -3.88, -0.09], ["Ti", 0.01, 3.88, -0.06]]}}}, "notes": {"on all the methods": ["Charges from +1 to −1 were calculated, in a supercell of 60 atoms whose images lie 9.7 Å apart. There, at one mean-value k-point, away from Γ, VASP relaxed 19 defect structures with PBEsol, and then, with r²SCAN, the best at each charge that the defect held. A relaxation stops, often at its first step in the second functional, once it is predicted to gain under 4 meV more in the first or 8 meV in the second (16 after its first step), and that gain is counted. One that runs out of steps may have up to 50 meV left. The size correction (after Kumagai and Oba) uses a static permittivity of 17 to 52 by axis. Of the structures in PBEsol, 8 began from random distortions, at charges of +1 and −1. Where PBEsol left other forms near the best there, the lowest few were relaxed in r²SCAN too. That stage found no clearly lower state that is counted.", "The 4f electrons of Er are held in the core, so any band edge, level or trapping that they would bring is left out.", "This Er has no valence electron left to give once the defect's charge is −1, so at +1 the further holes are on the host's atoms.", "Only the nearest neighbours are listed, so longer bonds may be left out.", "Every value leaves out spin–orbit coupling, which in r²SCAN narrows the host's gap by 0.02 eV (1%).", "The host was relaxed with its symmetry kept. On a coarser k-mesh that both codes took, VASP's gap with the supercell's PAW files differs from our DFT code's in HSE06 by −0.065 eV (−2.1%), and in DD-RSH-CAM by −0.062 eV (−1.7%). The conduction-band bottom is set by our DFT code's gap, so depths below it from VASP's cells would change by as much against VASP's own.", "DD-RSH-CAM's share of exact exchange comes from the electronic permittivity in r²SCAN, and wasn't made self-consistent. Fitted to the screening in the random-phase approximation on r²SCAN's bands, its inverse range is 1.40 Å⁻¹.", "The search can still miss a lower structure. In 91 settled defects of a random sample, twelve further random starting structures at each charge that they held lowered the least energy at some Fermi level by over 0.1 eV in 11, in r²SCAN's first supercell. The median of those falls was 0.4 eV (17% of the gap), and the largest 1.9 eV. Counting unstable charges too, 27 of 424 states fell by over 0.1 eV. This record's values include no such further random structures.", "To scale any error here, 0.1 eV is 3.3% of this crystal's gap in HSE06. The tests and other runs of ours that the methods' notes cite mostly used earlier builds of the programs."], "on r²SCAN": ["Aligned by the mean electrostatic potential, HSE06's valence-band top lies 0.37 eV below r²SCAN's, and its conduction-band bottom 0.55 eV above r²SCAN's, whose gap is 2.14 eV with the supercell's settings. Unless it is said below, a deep level stays put while those edges move, so its depth changes by that edge's shift.", "With r²SCAN, VASP also relaxed the states that are stable or nearly so in a larger supercell, of 115 atoms whose images lie 12.2 Å apart, and corrected them likewise. That changed their energies by −0.02 eV at +1, −0.25 eV at 0 and 0.00 eV at −1. The results include those changes, while the structures are the first cell's. Any other charge takes the change of the nearest one that was repeated. Counting from the valence-band top, the first cell alone gave (+1/−1) at 0.16 eV. Not all of that is settled.", "At a charge of −1, it has 5 O at 2.09 to 2.16 Å, where Ti had 5 O at 1.74 to 1.98 Å. At a charge of +1, it has 5 O at 2.14 to 2.18 Å, where Ti had 5 O at 1.74 to 1.98 Å.", "At a charge of +1, but for the move of the valence-band top to HSE06's, holes are bound hardly more deeply than in the perfect crystal, if at all, and may lie on the host. So that charge isn't counted. Whether a charge more positive than −1 is stable isn't known, since that turns on an energy that this method can't give.", "These numbers aren't settled, and are only for information. With the Fermi level at the valence-band top, the formation energy came out at 1.61 eV at a charge of +1. Counted from the valence-band top, the runs put the level (+1/−1) at 0.17 eV.", "O₂ is taken as no richer than at 1000 K and 1 bar, and all else is at 0 K. With the Fermi level less than 1.12 eV below the conduction-band bottom its energy is below zero, so it would form until it had pushed the Fermi level back.", "In such a compound of Pb and Ti, HSE06's gap may be too wide as well as too narrow, and the levels' depths err with it. The edges' error also passes into the formation energies of charged states, and of those with a shallow or localised carrier.", "The chemical potentials rest on energies at 0 K in r²SCAN, by our DFT code, of the elements, the host and any competing phases, each relaxed within its symmetry and searched for lower magnetic states in small cells. Those phases were picked from lists of known and predicted crystals by earlier calculations and learned potentials' estimates, so one may have been missed. Unmeasured cells that seem to be only the host with a little of the guest weren't counted.", "The potentials depend on a compound of which our lists have no measured structure. If it isn't really so stable, the defect would usually cost less.", "In our DFT code's runs too the 4f electrons of Er were held in the core, which can put a potential that is counted from the metal some tenths of an eV off.", "Between the charges +1 and −1 this Er's Bader charge changes by only 0.04 e, so the carriers that make that difference probably lie mostly on the host's atoms."], "on HSE06": ["Our DFT code then relaxed the perfect cell and three of the defect's structures in HSE06, on the same lattice. The perfect cell's atoms moved by up to 0.04 Å, which gained 0.22 eV, and the defect's structures were given the same moves beforehand. The valence-band top and the gap of 3.12 eV are HSE06's by our DFT code for the crystal's own cell, whose atoms were relaxed likewise, but on a k-mesh and with its symmetry kept. That widened the gap by 0.06 eV.", "The study in r²SCAN has these doubts. At a charge of +1, but for the move of the valence-band top to HSE06's, holes are bound hardly more deeply than in the perfect crystal, if at all, and may lie on the host. So that charge isn't counted. Whether a charge more positive than −1 is stable isn't known, since that turns on an energy that this method can't give. The hybrid started only from its structures, so a level beside a charge of +1 isn't settled here either.", "At each structure's end our DFT code searched for a lower electronic state, with the net spin free. The atoms were held in that search, so it can miss a state that is lower only once they have moved. For the states that count it found none more than 0.03 eV lower.", "With r²SCAN, VASP also relaxed the states that are stable or nearly so in a larger supercell, of 115 atoms whose images lie 12.2 Å apart, and corrected them likewise. That changed their energies by −0.02 eV at +1, −0.25 eV at 0 and 0.00 eV at −1. HSE06 wasn't run in that cell, and its energies at those charges are given the same changes. Any other charge takes the change of the nearest one that was repeated.", "As the Fermi level rises through the gap, the defect's charge seems to go from +1 to −1. (+1/−1) isn't settled, and came out 0.19 eV above the valence-band top and 2.93 eV below the conduction-band bottom. It takes more than one electron at once, but there the charge 0 lies 0.02 eV higher, so near that a negative U isn't shown.", "Counting from the valence-band top, the study from r²SCAN's energies, in HSE06's gap of 3.06 eV on r²SCAN's structure, has (+1/−1) at 0.17 eV. Not all of that study's levels are settled.", "At a charge of −1, it has 5 O at 2.09 to 2.18 Å, where Ti had 5 O at 1.70 to 1.98 Å. At a charge of +1, it has 5 O at 2.14 to 2.21 Å, where Ti had 5 O at 1.70 to 1.98 Å, and one O atom has moved 0.8 Å off its site.", "The defect's own relaxation in HSE06 gained 0.12 eV at +1, 0.11 eV at 0 and 0.04 eV at −1.", "The following capture's numbers are only for information, and aren't settled, since one of its two states isn't counted as stable. At a charge of 0 the defect can capture an electron from the conduction-band bottom, which frees 2.95 eV. Its luminescence isn't settled, since the larger supercell changed its two charges' energies unequally, and gave no relaxation energy that applies to it, so these numbers are only for information. The atoms then move, by 3.8 amu^½ Å in mass-weighted distance, and give 0.91 eV to phonons, so the emission peaks at 2.04 eV. Of that relaxation, 0.26 eV is the correction for the cell's size, mostly for the ions' polarisation beyond it. The motion and its forces are only those within the cell. By the forces that set off that motion, the phonons' mean energy is 50 meV, and so the Huang–Rhys factor is 18. That makes the band 0.50 eV wide at half its height in the cold, and 0.58 eV at 300 K. The two states' parabolas cross 1.1 eV up, which is the classical barrier to capture without light. Any error in HSE06's gap passes into these energies. This capture is at the level (0/−1), 0.16 eV above the valence-band top and 2.95 eV below the conduction-band bottom. That isn't among the levels above, since the state at a charge of 0 misses being stable by 0.02 eV where it comes nearest. In that state, with one unpaired electron and 57% of the atoms' spin on one O and one Pb, it has 5 O at 2.14 to 2.18 Å, where Ti had 5 O at 1.70 to 1.98 Å.", "In such a compound of Pb and Ti, HSE06's gap may be too wide as well as too narrow, and the levels' depths err with it."], "on DD-RSH-CAM": ["Our DFT code then relaxed the perfect cell and three of the defect's structures in DD-RSH-CAM, on the same lattice. The perfect cell's atoms moved by up to 0.05 Å, which gained 0.43 eV, and the defect's structures were given the same moves beforehand. The valence-band top and the gap of 3.86 eV are DD-RSH-CAM's by our DFT code for the crystal's own cell, whose atoms were relaxed likewise, but on a k-mesh and with its symmetry kept. That widened the gap by 0.10 eV. DD-RSH-CAM's share of exact exchange falls from 100% at short range to 17% at long range, which is the inverse of the crystal's electronic permittivity, and is half way between at 0.3 Å. Where a band edge is made of d levels whose shell isn't full, DD-RSH-CAM's gap can be far too wide: by 1 to 3 eV in the monoxides from MnO to NiO (Liu et al., 2020, J. Phys.: Condens. Matter 32, 015502). In our tests it is 0.7 eV too wide in TiO₂, whose shell is empty, and in LiCoO₂, whose cobalt has no moment, it is 6.5 eV where HSE06 gives 4.2.", "The study in r²SCAN has these doubts. At a charge of +1, but for the move of the valence-band top to HSE06's, holes are bound hardly more deeply than in the perfect crystal, if at all, and may lie on the host. So that charge isn't counted. Whether a charge more positive than −1 is stable isn't known, since that turns on an energy that this method can't give. The hybrid started only from its structures, so a level beside a charge of +1 isn't settled here either.", "At each structure's end our DFT code searched for a lower electronic state, with the net spin free. The atoms were held in that search, so it can miss a state that is lower only once they have moved. For the states that count it found none more than 0.03 eV lower.", "With r²SCAN, VASP also relaxed the states that are stable or nearly so in a larger supercell, of 115 atoms whose images lie 12.2 Å apart, and corrected them likewise. That changed their energies by −0.02 eV at +1, −0.25 eV at 0 and 0.00 eV at −1. DD-RSH-CAM wasn't run in that cell, and its energies at those charges are given the same changes. Any other charge takes the change of the nearest one that was repeated.", "As the Fermi level rises through the gap, the defect's charge seems to go from +1 to 0, then −1. (+1/0) isn't settled, and came out 0.45 eV above the valence-band top and 3.41 eV below the conduction-band bottom. (0/−1) lies 0.48 eV above the valence-band top and 3.38 eV below the conduction-band bottom.", "Counting from the valence-band top, the study from r²SCAN's energies, in HSE06's gap of 3.1 eV, has (+1/−1) at 0.17 eV. That puts (+1/−1) 2.89 eV below HSE06's conduction-band bottom. Not all of that study's levels are settled.", "At a charge of −1, it has 5 O at 2.10 to 2.19 Å, where Ti had 5 O at 1.69 to 1.98 Å. At a charge of 0, with one unpaired electron and 50% of the atoms' spin on one O, it has 5 O at 2.17 Å, where Ti had 5 O at 1.69 to 1.98 Å. At a charge of +1, it has 5 O at 2.15 to 2.22 Å, where Ti had 5 O at 1.69 to 1.98 Å, and one O atom has moved 0.8 Å off its site.", "The defect's own relaxation in DD-RSH-CAM gained 0.21 eV at +1, 0.16 eV at 0 and 0.10 eV at −1.", "At a charge of 0 the defect can capture an electron from the conduction-band bottom, which frees 3.38 eV. Its luminescence isn't settled, since the larger supercell changed its two charges' energies unequally, and gave no relaxation energy that applies to it. The atoms then move, by 3.6 amu^½ Å in mass-weighted distance. Any error in DD-RSH-CAM's gap passes into these energies.", "The search can miss holes that are trapped on separate anions, and the hybrid was given a further start for them only where its notes say so, on one choice of atoms. So a state with several holes may lie lower than any here, by some tenths of an eV or more, which would move or add levels on the valence band's side."]}, "run_times": ["HSE06 single point, with a search for lower states, in our DFT code, 2 runs (60 atoms): 195 to 396 s each on 8 vCPUs (AMD EPYC, Intel Xeon).", "HSE06 relaxation, with a search for lower states, in our DFT code, 4 runs (60 atoms): 192 to 874 s each on 8 vCPUs (AMD EPYC, Intel Xeon).", "HSE06 band edges of the host in our DFT code (5 atoms): 8 s on 16 vCPUs (AMD EPYC).", "HSE06 relaxation of the host's own cell in our DFT code (5 atoms): 46 s on 8 vCPUs (Intel Xeon).", "HSE06 band edges of the host in our DFT code (5 atoms): 23 s on 8 vCPUs (Intel Xeon).", "DD-RSH-CAM single point, with a search for lower states, in our DFT code, 2 runs (60 atoms): 223 to 433 s each on 8 vCPUs (AMD EPYC).", "DD-RSH-CAM relaxation, with a search for lower states, in our DFT code, 4 runs (60 atoms): 430 to 1,212 s each on 8 vCPUs (AMD EPYC).", "DD-RSH-CAM band edges of the host in our DFT code (5 atoms): 13 s on 16 vCPUs (AMD EPYC).", "DD-RSH-CAM relaxation of the host's own cell in our DFT code (5 atoms): 74 s on 8 vCPUs (Intel Xeon).", "DD-RSH-CAM band edges of the host in our DFT code (5 atoms): 29 s on 8 vCPUs (AMD EPYC).", "HSE06 single point of a reference in our DFT code, 2 runs (2 atoms): 30 to 37 s each on 8 vCPUs (AMD EPYC).", "r²SCAN single point, with a search for lower states, in our DFT code, 3 runs (60 atoms): 54 to 76 s each on 8 vCPUs (AMD EPYC, Intel Xeon).", "r²SCAN single point of a reference in our DFT code, 2 runs (2 atoms): 5 to 6 s each on 8 vCPUs (AMD EPYC)."]}